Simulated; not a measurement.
{"title": "A matched pair for the selective deposition of HfO₂: HfCl₄, with AcOH as the inhibitor, on oxidised W and on SiO₂", "precursor": "HfCl₄ [hafnium tetrachloride]", "inhibitor": "AcOH [acetic acid]", "co-reactant": "H₂O [water]", "series": ["Selective deposition: HfCl₄ [hafnium tetrachloride], after AcOH [acetic acid], on two surfaces. The first is each member in turn, and the second is amorphous SiO₂ with 4.1 OH per nm²", "Selective deposition: HfCl₄ [hafnium tetrachloride], after each inhibitor, on two surfaces. The first is amorphous WO₃ with 4.1 OH per nm² (a model of tungsten's native oxide), and the second is amorphous SiO₂ with 4.1 OH per nm²"], "method": "Plane-wave PAW DFT, on periodic slabs. Learned potentials quenched any glass and proposed the poses and paths, and r²SCAN+rVV10 refined the lowest, so it gives the structures, bond lengths and charges. The other functionals' energies are single points on those structures, with hybrids only where the slab has a gap. A lower pose or path may exist, and only a few sorts of first reaction were searched. On a layer those were up to three sorts at what is left of the surface, and one attack on the inhibitor.", "known_errors": "Such calculations failed our test of whether they predict a measured selectivity. A kinetic rule, which we fixed beforehand, turned their energies into a call of growth on one surface, on the other, or with no selectivity. It was right for 22 of 50 published cases (44%), where always saying “no selectivity” is right for 25. Of the 25 selective cases it got 6 and had 3 backwards, and it called 9 of the other 25 selective. Where all the functionals agreed it was right for 19 of 38. On 24 further cases it got 11, as does that same guess. This tests the slabs, the energies and that rule together, and says nothing of any one energy's accuracy. The simpler comparisons of rates that are given here weren't tested themselves, and neither they nor the methods' agreement should be read as a forecast of whether or where a film grows. Each surface is one small, ideal patch, which is taken to stay as it is. A rate is that of the most reactive site that was found, however scarce, so a face with few such sites can seem as reactive as one with many. Steps, grain boundaries, dirt, later reactions, the precursor's decomposition in the gas and the growth of nuclei are left out, so a ratio of first steps' rates isn't a film's selectivity. This method's transition states missed our check against measurements: r²SCAN+rVV10 put 18 of 19, mostly of small molecules on silicon and metals, lower against the gas than experiments do, and was off by 0.38 eV on average (76% of their mean size, or 3.7 decades in a rate at 250 °C), and rev-vdW-DF2 by 0.30 eV (59%). A second check judged r²SCAN+rVV10's mean errors by pass marks that we fixed beforehand. Its measurements are mostly of small molecules, and its desorptions mostly of weakly bound ones, near 200 K. The 55 free-energy barriers to desorption from metals were 22% off, mostly too high, which passes, but is no better than guessing one value for all (rev-vdW-DF2 was 30% off, mostly too low, and misses). Without Au and Ag r²SCAN+rVV10's error is 32%, which would miss. The 31 on bare oxides and graphite were 18% off, which passes (rev-vdW-DF2 was 29% off, and misses). The 20 prefactors of desorption were 1.5 decades off, mostly too high, which only just passes, but is no better than guessing one value for all. The 16 free-energy barriers to a first reaction on metals were 26% off, mostly too low, which misses (rev-vdW-DF2 was 26% off, mostly too low, and misses). The 14 free-energy barriers to a layer's decomposition on metals were 51% off, mostly too high, which misses, and is no better than guessing one value for all (rev-vdW-DF2 was 50% off, and misses). The worst was four times too high, in a perfect layer that left its fragments no free site, and 3 more layers gave no value. The 10 chances that a precursor reacts at a collision were 4.2 decades off, too high in 8, which misses, and is no better than guessing one value for all (rev-vdW-DF2 was 4.0 decades off, too high in 8, and misses). About half of those references are our estimates from the dose that saturates a face, whereas the calculation is for its best site. The 12 chances that H₂ or CH₄ reacts at a collision with a metal were 1.6 decades off, too high in 12, which passes (rev-vdW-DF2 was 1.0 decades off, too high in 10, and passes). The 43 full layers' densities were 27% off, which misses. On metals the outcome was right for 42 of 43 molecules that react on heating, and 18 of 27 that leave whole, which misses. Another 5 of its slowest cases hadn't ended. No rate was checked for a precursor of Mo, Ru or Hf, on a native oxide, or for any precursor on a layer. The SiO₂ slab isn't in its lowest form. The values here count from the slab as it was prepared, unless they say otherwise.", "definitions": "Energies are electronic ones, in eV, with no zero-point term. A binding energy, a top and a reaction energy count from the surface and the molecule apart, and are negative where they lie lower. A reaction's top is its highest saddle, or what stands in for one, and its products may lie higher still. Its barrier is that top above the whole molecule's bound state, as it's given. No barrier was searched between that state and the gas or a path's start, so the desorption barrier is taken as the binding's size. A reaction's values are those of the site where its path was followed, and its product may lie lower at another. A table of the fastest reaction's rates takes each method's own fastest at each temperature. But on a layer each reaction's way in from the gas was followed too, and gives the top where it's the harder step. A layer's loss counts from the intact layer, with any co-reactant apart. It's that of one of the better-held molecules, so a weaker one may go sooner, and the last ones later. A method that has no value for it is given r²SCAN+rVV10's in the fates. Those and the uptakes are a freshly dosed layer's, before any co-reactant. A star marks what is bound to the surface, and ·H a molecule or ligand that has taken up a hydrogen.", "rates": {"about": "Rates are by transition-state theory, from each named method's energies on r²SCAN+rVV10's structures, with a value for each temperature. The spread is the range of the methods' logarithms. rev-vdW-DF2 and optB88-vdW are close kin, so their agreement shows little. Gases are ideal, with their translation, rigid rotation, symmetry number and spin. Calculated vibrations are r²SCAN+rVV10's harmonic ones, of the whole molecule and of the surface's light atoms that it engages. A small imaginary one counts as real, and any under 50 cm⁻¹ is raised to that. Vibrations from the clean face are r²SCAN+rVV10's harmonic ones for the same sort of state without the inhibitor, so they leave out any entropy that crowding takes. Estimated vibrations come from a rule of ours, which turns a gas's rigid motions into soft vibrations and is fitted to calculated ones, so their prefactors are only typical ones. On 919 calculated states, most of them outside that fit, it misses the free energy's thermal part by 12% on average (about 13-fold in a rate at 280 °C), and by far more with bulky ligands, so it's shifted to match a like calculated state where there is one. Every site is taken to cover 0.2 nm², to match the calculated one, to ignore its neighbours and to trap each molecule that strikes it while it's empty. Desorption follows from that by detailed balance. “At once” marks a constant over kT/h, about 10¹³ s⁻¹, where this theory fails and no spread is given. A reaction's rate is how fast an unreacted site is converted for good, if that were its only reaction. A product can fall back until its by-product leaves, or until a further step uses it up, which is assumed to take a second. Only the time that a site spends unreacted is counted, so a rate can exceed that step's. A layer's group that leaves as a molecule counts as lost only once it's in the gas. The rate includes the wait for a molecule, so it can't exceed the collisions, and methods that all reach that limit may still differ on the barrier. Tunnelling, other conformers and a weakly bound molecule's free gliding are left out, so the spread isn't the whole error. These are single steps on an ideal face, and not rates of growth.", "celsius": [150, 250, 350], "pressures_Pa": {"precursor": 10, "inhibitor": 100, "co-reactant": 100}}, "surfaces": {"oxidised W": {"is": "amorphous WO₃ with 4.1 OH per nm² (a model of tungsten's native oxide)", "note": "This is one patch of 1.5 nm² of one glass, whose sites differ from each other and from other patches'. All of its W is W(VI), where a real native oxide has lower oxides and the metal beneath it, which can take or give electrons.", "slab's_band_edges_from_the_vacuum_eV": {"r²SCAN+rVV10": {"highest_filled": -8.19, "lowest_empty": -5.36}, "HSE06-D3(BJ)": {"highest_filled": -8.97, "lowest_empty": -5.14}}}, "SiO₂": {"is": "amorphous SiO₂ with 4.1 OH per nm²", "note": "This is one patch of 1.5 nm² of one glass, whose sites differ from each other and from other patches'. It has strained small rings, and hollows about 5 Å deep.", "slab's_band_edges_from_the_vacuum_eV": {"r²SCAN+rVV10": {"highest_filled": -8.15, "lowest_empty": -1.93}, "HSE06-D3(BJ)": {"highest_filled": -9.09, "lowest_empty": -1.75}}}}, "precursor_on_the_clean_surfaces": {"oxidised W": {"cell": "1.46 nm², 105 atoms before the gas, 1×1 k-points and 540 eV", "doubts": ["Some of these results are doubtful; see the notes after them."], "whole_molecule": {"held_by": "2 bonds between its Hf and the face's O and 2 hydrogen bonds between its Cl and the face's H", "shortest_distances_Å": {"its Hf to the face's O": 2.19, "its Cl to the face's H": 1.98}, "its_most_stretched_bond": "Hf–Cl, by 7%", "bader_charge_of_the_bound_molecule_e": 0.0, "binding_energy_eV": {"r²SCAN+rVV10": -1.28, "rev-vdW-DF2": -1.02, "optB88-vdW": -1.22, "HSE06-D3(BJ)": -1.38, "ωB97M-V": -1.25, "spread": "0.36 eV (28%)"}, "vibrations": "calculated", "desorption": {"log10_prefactor_per_second_at_250_C": 17.3, "log10_rate_constant_per_second": {"r²SCAN+rVV10": [3.0, 5.8, 7.6], "rev-vdW-DF2": [6.1, 8.3, 9.7], "optB88-vdW": [3.8, 6.4, 8.1], "HSE06-D3(BJ)": [1.9, 4.9, 6.8], "ωB97M-V": [3.5, 6.1, 7.9], "spread": [4.2, 3.4, 2.9]}}}, "fastest_reaction_by_r²SCAN+rVV10_at_250_C": {"equation": "O–H* + HfCl₄ → O–HfCl₃* + HCl", "sort": "exchange of its Cl with the face's O–H", "lengths_at_its_top_Å": {"O–H, parting": 1.43, "H–Cl, forming": 1.41, "Hf–O, forming": 2.14}, "barrier_eV": {"r²SCAN+rVV10": 0.46, "rev-vdW-DF2": 0.42, "optB88-vdW": 0.43, "HSE06-D3(BJ)": 0.51, "ωB97M-V": 0.53, "spread": "0.11 eV (24%)"}, "top_eV": {"r²SCAN+rVV10": -0.82, "rev-vdW-DF2": -0.61, "optB88-vdW": -0.79, "HSE06-D3(BJ)": -0.86, "ωB97M-V": -0.71, "spread": "0.25 eV (30%)"}, "reaction_energy_with_the_by_product_in_the_gas_eV": {"r²SCAN+rVV10": -0.73, "rev-vdW-DF2": -0.61, "optB88-vdW": -0.75, "HSE06-D3(BJ)": -0.87, "ωB97M-V": -0.77, "spread": "0.26 eV (36%)"}, "desorption_barrier_of_the_by_product_eV": {"r²SCAN+rVV10": 0.3, "rev-vdW-DF2": 0.2, "optB88-vdW": 0.26, "HSE06-D3(BJ)": 0.22, "ωB97M-V": 0.25, "spread": "0.10 eV (33%)"}, "vibrations": "calculated", "log10_prefactor_per_second_at_250_C": 12.6}, "log10_rate_of_the_fastest_reaction_per_site_per_second": {"r²SCAN+rVV10": [4.2, 4.1, 4.1], "rev-vdW-DF2": [4.2, 4.1, 3.9], "optB88-vdW": [4.2, 4.1, 4.1], "HSE06-D3(BJ)": [4.2, 4.1, 4.1], "ωB97M-V": [4.2, 4.1, 4.0], "spread": [0.0, 0.0, 0.2]}, "notes_on_the_results": {"doubts": ["D3's coefficients for W switch near these structures, by a step of about 0.12 eV for each such atom, so HSE06-D3(BJ)'s values are less sure."]}}, "SiO₂": {"cell": "1.45 nm², 101 atoms before the gas, 1×1 k-points and 540 eV", "whole_molecule": {"held_by": "2 bonds between its Hf and the face's O and 2 hydrogen bonds between its Cl and the face's H", "shortest_distances_Å": {"its Hf to the face's O": 2.32, "its Cl to the face's H": 2.36}, "its_most_stretched_bond": "Hf–Cl, by 6%", "bader_charge_of_the_bound_molecule_e": -0.04, "binding_energy_eV": {"r²SCAN+rVV10": -1.32, "rev-vdW-DF2": -1.03, "optB88-vdW": -1.28, "HSE06-D3(BJ)": -1.36, "ωB97M-V": -1.44, "spread": "0.41 eV (31%)"}, "vibrations": "calculated", "desorption": {"log10_prefactor_per_second_at_250_C": 17.4, "log10_rate_constant_per_second": {"r²SCAN+rVV10": [3.0, 5.7, 7.6], "rev-vdW-DF2": [6.4, 8.5, 9.9], "optB88-vdW": [3.5, 6.2, 8.0], "HSE06-D3(BJ)": [2.5, 5.4, 7.3], "ωB97M-V": [1.6, 4.6, 6.7], "spread": [4.8, 3.9, 3.2]}}}, "fastest_reaction_by_r²SCAN+rVV10_at_250_C": {"equation": "O–H* + HfCl₄ → O–HfCl₃* + HCl", "sort": "exchange of its Cl with the face's O–H", "lengths_at_its_top_Å": {"O–H, parting": 1.39, "H–Cl, forming": 1.43, "Hf–O, forming": 2.1}, "barrier_eV": {"r²SCAN+rVV10": 0.59, "rev-vdW-DF2": 0.57, "optB88-vdW": 0.59, "HSE06-D3(BJ)": 0.63, "ωB97M-V": 0.72, "spread": "0.15 eV (25%)"}, "top_eV": {"r²SCAN+rVV10": -0.73, "optB88-vdW": -0.69, "HSE06-D3(BJ)": -0.73, "ωB97M-V": -0.72}, "reaction_energy_with_the_by_product_in_the_gas_eV": {"r²SCAN+rVV10": -0.56, "rev-vdW-DF2": -0.43, "optB88-vdW": -0.59, "HSE06-D3(BJ)": -0.66, "ωB97M-V": -0.67, "spread": "0.24 eV (43%)"}, "desorption_barrier_of_the_by_product_eV": {"r²SCAN+rVV10": 0.5, "rev-vdW-DF2": 0.4, "optB88-vdW": 0.49, "HSE06-D3(BJ)": 0.43, "ωB97M-V": 0.49, "spread": "0.10 eV (20%)"}, "vibrations": "calculated", "log10_prefactor_per_second_at_250_C": 12.5}, "log10_rate_of_the_fastest_reaction_per_site_per_second": {"r²SCAN+rVV10": [4.2, 4.1, 4.0], "rev-vdW-DF2": [4.1, 3.7, 3.1], "optB88-vdW": [4.2, 4.1, 4.0], "HSE06-D3(BJ)": [4.2, 4.1, 4.0], "ωB97M-V": [4.1, 4.1, 4.0], "spread": [0.1, 0.4, 0.9]}}}, "inhibitor_on_the_clean_surfaces": {"oxidised W": {"cell": "1.46 nm², 105 atoms before the gas, 1×1 k-points and 540 eV", "doubts": ["Some of these results are doubtful; see the notes after them."], "whole_molecule": {"held_by": "2 hydrogen bonds between its O and the face's H and 1 hydrogen bond between its H and the face's O", "shortest_distances_Å": {"its O to the face's H": 1.64, "its H to the face's O": 1.75}, "bader_charge_of_the_bound_molecule_e": 0.05, "binding_energy_eV": {"r²SCAN+rVV10": -1.14, "rev-vdW-DF2": -1.04, "optB88-vdW": -1.19, "HSE06-D3(BJ)": -0.98, "ωB97M-V": -1.08, "spread": "0.21 eV (18%)"}, "vibrations": "calculated", "desorption": {"log10_prefactor_per_second_at_250_C": 17.7, "log10_rate_constant_per_second": {"r²SCAN+rVV10": [5.2, 7.6, 9.2], "rev-vdW-DF2": [6.4, 8.6, 10.0], "optB88-vdW": [4.6, 7.1, 8.8], "HSE06-D3(BJ)": [7.1, 9.2, 10.5], "ωB97M-V": [6.0, 8.2, 9.7], "spread": [2.5, 2.1, 1.7]}}}, "fastest_reaction_by_r²SCAN+rVV10_at_250_C": {"equation": "OH* + AcOH → OAc* + H₂O", "doubts": ["Its top is the highest structure on the lowest way through all that DFT's search calculated, and may be no true saddle.", "Some of these results are doubtful; see the notes after them."], "sort": "condensation of its O–H with the face's O–H group", "lengths_at_its_top_Å": {"O–H, parting": 1.32, "H–O, forming": 1.11, "W–O, forming": 2.21}, "barrier_eV": {"r²SCAN+rVV10": 1.48, "rev-vdW-DF2": 1.47, "optB88-vdW": 1.5, "HSE06-D3(BJ)": 1.57, "ωB97M-V": 1.63, "spread": "0.16 eV (11%)"}, "top_eV": {"r²SCAN+rVV10": 0.34, "rev-vdW-DF2": 0.43, "optB88-vdW": 0.31, "HSE06-D3(BJ)": 0.59, "ωB97M-V": 0.55, "spread": "0.28 eV (82%)"}, "reaction_energy_with_the_by_product_in_the_gas_eV": {"r²SCAN+rVV10": -0.18, "rev-vdW-DF2": -0.17, "optB88-vdW": -0.26, "HSE06-D3(BJ)": -0.13, "ωB97M-V": -0.18, "spread": "0.13 eV (72%)"}, "vibrations": "calculated", "log10_prefactor_per_second_at_250_C": 12.4, "notes_on_the_results": {"doubts": ["An approximate top stands in for its transition state, so its rate is rough."]}}, "log10_rate_of_the_fastest_reaction_per_site_per_second": {"r²SCAN+rVV10": [-2.3, -3.5, -2.9], "rev-vdW-DF2": [-4.0, -4.3, -3.6], "optB88-vdW": [-3.2, -3.2, -2.7], "HSE06-D3(BJ)": [-5.0, -5.8, -4.9], "ωB97M-V": [-3.1, -4.6, -4.6], "spread": [2.7, 2.6, 2.2]}, "other_reactions": [{"equation": "AcOH → OAc* + H*, by O–H scission", "doubts": ["Some of these results are doubtful; see the notes after them."], "r²SCAN+rVV10": {"top_eV": -0.32, "reaction_energy_eV": -0.91}, "notes_on_the_results": {"doubts": ["At 250 °C its product mostly falls back.", "Its saddle is DFT's version of a proposed path's top, and wasn't joined to the reactants and the product, so a higher one may lie on the way."]}}], "notes_on_the_results": {"doubts": ["D3's coefficients for W switch near these structures, by a step of about 0.13 eV for each such atom, so HSE06-D3(BJ)'s values are less sure."]}}, "SiO₂": {"cell": "1.45 nm², 101 atoms before the gas, 1×1 k-points and 540 eV", "whole_molecule": {"held_by": "2 hydrogen bonds between its O and the face's H and 1 hydrogen bond between its H and the face's O", "shortest_distances_Å": {"its O to the face's H": 1.74, "its H to the face's O": 1.82}, "bader_charge_of_the_bound_molecule_e": 0.03, "binding_energy_eV": {"r²SCAN+rVV10": -1.1, "rev-vdW-DF2": -1.05, "optB88-vdW": -1.18, "HSE06-D3(BJ)": -1.12, "ωB97M-V": -1.06, "spread": "0.13 eV (12%)"}, "vibrations": "calculated", "desorption": {"log10_prefactor_per_second_at_250_C": 17.8, "log10_rate_constant_per_second": {"r²SCAN+rVV10": [5.9, 8.2, 9.7], "rev-vdW-DF2": [6.5, 8.7, 10.1], "optB88-vdW": [4.9, 7.4, 9.0], "HSE06-D3(BJ)": [5.7, 8.0, 9.6], "ωB97M-V": [6.4, 8.6, 10.0], "spread": [1.6, 1.3, 1.1]}}}, "fastest_reaction_by_r²SCAN+rVV10_at_250_C": {"equation": "OH* + AcOH → OAc* + H₂O", "sort": "condensation of its O–H with the face's O–H group", "lengths_at_its_top_Å": {"O–H, parting": 1.17, "Si–O, parting": 1.78, "H–O, forming": 1.22, "Si–O, forming": 1.84}, "barrier_eV": {"r²SCAN+rVV10": 1.08, "rev-vdW-DF2": 1.09, "optB88-vdW": 1.15, "HSE06-D3(BJ)": 1.16, "ωB97M-V": 1.15, "spread": "0.08 eV (7%)"}, "top_eV": {"r²SCAN+rVV10": -0.02, "rev-vdW-DF2": 0.04, "optB88-vdW": -0.04, "HSE06-D3(BJ)": 0.04, "ωB97M-V": 0.09, "spread": "0.13 eV"}, "reaction_energy_with_the_by_product_in_the_gas_eV": {"r²SCAN+rVV10": 0.02, "rev-vdW-DF2": 0.08, "optB88-vdW": -0.01, "HSE06-D3(BJ)": 0.03, "ωB97M-V": -0.02, "spread": "0.10 eV"}, "the_same_with_the_product_settled_to_a_lower_form_which_the_rates_do_not_use_eV": {"r²SCAN+rVV10": -0.14, "rev-vdW-DF2": -0.14, "optB88-vdW": -0.2, "HSE06-D3(BJ)": -0.17, "ωB97M-V": -0.16, "spread": "0.06 eV (43%)"}, "desorption_barrier_of_the_by_product_eV": {"r²SCAN+rVV10": 0.55, "rev-vdW-DF2": 0.53, "optB88-vdW": 0.59, "HSE06-D3(BJ)": 0.54, "ωB97M-V": 0.48, "spread": "0.11 eV (20%)"}, "vibrations": "calculated", "log10_prefactor_per_second_at_250_C": 12.2}, "log10_rate_of_the_fastest_reaction_per_site_per_second": {"r²SCAN+rVV10": [-0.1, 0.0, 0.0], "rev-vdW-DF2": [-0.7, -0.6, -0.6], "optB88-vdW": [-0.5, 0.1, 0.1], "HSE06-D3(BJ)": [-0.9, -0.6, -0.6], "ωB97M-V": [-1.3, -1.1, -0.9], "spread": [1.2, 1.2, 1.0]}, "other_reactions": [{"equation": "AcOH → OAc* + H*, by O–H scission, opening one of the face's Si–O bonds", "doubts": ["Its top is the highest structure on the lowest way through all that DFT's search calculated, and may be no true saddle.", "Some of these results are doubtful; see the notes after them."], "r²SCAN+rVV10": {"top_eV": -0.06, "reaction_energy_eV": -0.92}, "notes_on_the_results": {"doubts": ["At 250 °C its product mostly falls back.", "Its top has no imaginary vibration among the atoms that were moved, so it's very flat, or needs more of the face to move."]}}]}}, "inhibitor_layers": {"oxidised W": {"form": "a layer of C₂H₃O₂ from AcOH, held by O–W bonds, in place of some of the face's OH (AcOH + OH* → C₂H₃O₂* + H₂O)", "doubts": ["Some of these results are doubtful; see the notes after them."], "molecules_in_the_cell": 5, "molecules_per_nm2": 3.4, "height_Å": 2.2, "bonds_to_the_face": {"O–W": {"for_each_molecule": 1.0, "mean_Å": 1.91}}, "hydrogen_bonds": {"the face's O–H to its O": {"for_each_molecule": 0.2, "mean_Å": 1.33}}, "share_of_the_face_hidden_from_above": 0.59, "widest_opening_from_above_Å": 6.4, "widest_opening_with_one_missing_Å": 6.0, "face's_protons_left_in_the_cell": {"O–H": 1}, "energy_of_adding_the_first_eV": {"r²SCAN+rVV10": -0.18, "rev-vdW-DF2": -0.17, "optB88-vdW": -0.26, "HSE06-D3(BJ)": -0.12, "ωB97M-V": -0.18, "spread": "0.14 eV (78%)"}, "loss_by_heat": {"equation": "C₂H₃O₂* + H* → AcOH", "doubts": ["Some of these results are doubtful; see the notes after them."], "top_eV": {"r²SCAN+rVV10": 0.8, "rev-vdW-DF2": 0.76, "optB88-vdW": 0.77, "HSE06-D3(BJ)": 0.86, "ωB97M-V": 0.83, "spread": "0.10 eV (12%)"}, "reaction_energy_with_the_by_product_in_the_gas_eV": {"r²SCAN+rVV10": 1.48, "rev-vdW-DF2": 1.29, "optB88-vdW": 1.44, "HSE06-D3(BJ)": 1.33, "ωB97M-V": 1.52, "spread": "0.23 eV (16%)"}, "vibrations": "calculated", "log10_rate_per_molecule_per_second": {"r²SCAN+rVV10": [0.6, 3.9, 6.0], "rev-vdW-DF2": [2.8, 5.4, 6.7], "optB88-vdW": [1.1, 4.3, 6.3], "HSE06-D3(BJ)": [2.3, 4.6, 5.9], "ωB97M-V": [0.1, 3.6, 5.7], "spread": [2.7, 1.8, 1.0]}, "notes_on_the_results": {"doubts": ["One of its bonds parts where no saddle was located, so its saddle is that of another stage.", "D3's coefficients for W switch near these structures, by a step of about 0.13 eV for each such atom, so HSE06-D3(BJ)'s values are less sure.", "The step C₂H₃O₂* + H* → AcOH uses up a cell's 1 remaining acidic H, so by itself it can take at most 1 of its 5 molecules, and only thins the layer.", "The layer is crowded, in that its weakest molecule gains 0.4 eV less than a lone one in r²SCAN+rVV10. Any one molecule's loss can relieve that, so a fast loss may only thin the layer."]}}, "loss_by_H₂O": {"equation": "C₂H₃O₂* + H₂O → AcOH + OH*", "doubts": ["Some of these results are doubtful; see the notes after them."], "top_eV": {"r²SCAN+rVV10": 0.86, "rev-vdW-DF2": 0.95, "optB88-vdW": 0.9, "HSE06-D3(BJ)": 0.95, "spread": "0.09 eV (10%)"}, "vibrations": "calculated", "log10_rate_per_molecule_per_second": {"r²SCAN+rVV10": [-9.4, -7.3, -5.9], "rev-vdW-DF2": [-10.4, -8.1, -6.6], "optB88-vdW": [-9.8, -7.7, -6.2], "HSE06-D3(BJ)": [-10.5, -8.2, -6.6], "spread": [1.1, 0.9, 0.7]}, "notes_on_the_results": {"doubts": ["A stretch of its way has no located saddle, and a higher one may lie there.", "Bonds other than its own changed too, and the energies include that.", "D3's coefficients for W switch near these structures, by a step of about 0.13 eV for each such atom, so HSE06-D3(BJ)'s values are less sure.", "The layer is crowded, in that its weakest molecule gains 0.4 eV less than a lone one in r²SCAN+rVV10. Any one molecule's loss can relieve that, so a fast loss may only thin the layer."]}}, "notes_on_the_results": {"doubts": ["By r²SCAN+rVV10 this form wouldn't be taken up in 100 s at 100 Pa and then stay for a second, between 100 and 300 °C, so the layer may not form.", "The layer that we call full hides 59% of the face, not counting the face's own groups, and has an opening 6.4 Å wide. Molecules in another form might fill that.", "D3's coefficients for W switch near these structures, by a step of about 0.13 eV for each such atom, so HSE06-D3(BJ)'s values are less sure."]}}, "SiO₂": {"form": "a layer of C₂H₃O₂ from AcOH, held by O–Si bonds, in place of some of the face's OH (AcOH + OH* → C₂H₃O₂* + H₂O)", "molecules_in_the_cell": 5, "molecules_per_nm2": 3.4, "height_Å": 2.2, "bonds_to_the_face": {"O–Si": {"for_each_molecule": 1.0, "mean_Å": 1.65}}, "hydrogen_bonds": {"the face's O–H to its O": {"for_each_molecule": 0.2, "mean_Å": 1.73}}, "share_of_the_face_hidden_from_above": 0.6, "widest_opening_from_above_Å": 4.5, "widest_opening_with_one_missing_Å": 7.0, "face's_protons_left_in_the_cell": {"O–H": 1}, "energy_of_adding_the_first_eV": {"r²SCAN+rVV10": -0.14, "rev-vdW-DF2": -0.14, "optB88-vdW": -0.2, "HSE06-D3(BJ)": -0.17, "ωB97M-V": -0.16, "spread": "0.06 eV (43%)"}, "loss_by_heat": {"equation": "C₂H₃O₂* + H* → AcOH", "doubts": ["Some of these results are doubtful; see the notes after them."], "top_eV": {"r²SCAN+rVV10": 1.04, "rev-vdW-DF2": 0.92, "optB88-vdW": 0.96, "HSE06-D3(BJ)": 1.13, "ωB97M-V": 1.04, "spread": "0.21 eV (20%)"}, "reaction_energy_with_the_by_product_in_the_gas_eV": {"r²SCAN+rVV10": 1.58, "rev-vdW-DF2": 1.35, "optB88-vdW": 1.54, "HSE06-D3(BJ)": 1.57, "ωB97M-V": 1.6, "spread": "0.25 eV (16%)"}, "vibrations": "calculated", "log10_rate_per_molecule_per_second": {"r²SCAN+rVV10": [0.2, 3.3, 5.2], "rev-vdW-DF2": [2.6, 4.8, 6.3], "optB88-vdW": [0.8, 3.9, 5.8], "HSE06-D3(BJ)": [0.0, 2.8, 4.6], "ωB97M-V": [0.0, 3.3, 5.2], "spread": [2.6, 2.0, 1.7]}, "notes_on_the_results": {"doubts": ["The step C₂H₃O₂* + H* → AcOH uses up a cell's 1 remaining acidic H, so by itself it can take at most 1 of its 5 molecules, and only thins the layer.", "The layer is crowded, in that its weakest molecule gains 0.3 eV less than a lone one in r²SCAN+rVV10. Any one molecule's loss can relieve that, so a fast loss may only thin the layer."]}}, "loss_by_H₂O": {"equation": "C₂H₃O₂* + H₂O → AcOH + OH*", "doubts": ["Some of these results are doubtful; see the notes after them."], "top_eV": {"r²SCAN+rVV10": -0.09, "rev-vdW-DF2": -0.03, "optB88-vdW": -0.02, "HSE06-D3(BJ)": 0.04, "ωB97M-V": 0.1, "spread": "0.19 eV"}, "vibrations": "calculated", "log10_rate_per_molecule_per_second": {"r²SCAN+rVV10": [2.2, 2.0, 1.9], "rev-vdW-DF2": [1.5, 1.4, 1.3], "optB88-vdW": [1.3, 1.3, 1.2], "HSE06-D3(BJ)": [0.7, 0.7, 0.8], "ωB97M-V": [-0.1, 0.1, 0.3], "spread": [2.3, 1.9, 1.6]}, "notes_on_the_results": {"doubts": ["One of its bonds parts where no saddle was located, so its saddle is that of another stage.", "The layer is crowded, in that its weakest molecule gains 0.3 eV less than a lone one in r²SCAN+rVV10. Any one molecule's loss can relieve that, so a fast loss may only thin the layer."]}}}}, "precursor_on_a_full_layer": {"oxidised W": "It isn't given here, since this layer isn't shown to stay at any of these temperatures, by any of the methods.", "SiO₂": {"note": "These take the layer as given, though r²SCAN+rVV10 doesn't show it to stay at 150 or 250 or 350 °C.", "cell": "1.45 nm², with 126 atoms in the slab and its layer, 1×1 k-points and a cutoff of 540 eV", "whole_molecule": {"held_by": "bonding of its Hf to an inhibitor's O", "shortest_distances_Å": {"its Hf to an inhibitor's O": 2.26}, "height_of_its_Hf_above_the_undisturbed_layer's_highest_heavy_atom_Å": -0.5, "bader_charge_of_the_bound_molecule_e": -0.06, "binding_energy_eV": {"r²SCAN+rVV10": -1.36, "rev-vdW-DF2": -1.12, "optB88-vdW": -1.37, "HSE06-D3(BJ)": -1.37, "ωB97M-V": -1.45, "spread": "0.33 eV (24%)"}, "vibrations": "estimated", "desorption": {"log10_prefactor_per_second_at_250_C": 17.8, "log10_rate_constant_per_second": {"r²SCAN+rVV10": [1.6, 4.7, 6.8], "rev-vdW-DF2": [4.5, 7.1, 8.8], "optB88-vdW": [1.6, 4.7, 6.8], "HSE06-D3(BJ)": [1.5, 4.6, 6.7], "ωB97M-V": [0.6, 3.9, 6.1], "spread": [3.9, 3.2, 2.7]}}}, "fastest_reaction_by_r²SCAN+rVV10_at_250_C": {"equation": "O–H* + HfCl₄ → O–HfCl₃* + HCl", "sort": "exchange of its Cl with the face's O–H", "lengths_at_its_top_Å": {"O–H, parting": 1.53, "H–Cl, forming": 1.38, "Hf–O, forming": 2.15}, "barrier_eV": {"r²SCAN+rVV10": 1.18, "rev-vdW-DF2": 1.18, "optB88-vdW": 1.17, "HSE06-D3(BJ)": 1.29, "ωB97M-V": 1.21, "spread": "0.12 eV (10%)"}, "top_eV": {"r²SCAN+rVV10": -0.18, "rev-vdW-DF2": 0.06, "optB88-vdW": -0.19, "HSE06-D3(BJ)": -0.08, "ωB97M-V": -0.24, "spread": "0.30 eV (167%)"}, "reaction_energy_with_the_by_product_in_the_gas_eV": {"r²SCAN+rVV10": -0.24, "rev-vdW-DF2": -0.1, "optB88-vdW": -0.3, "HSE06-D3(BJ)": -0.29, "ωB97M-V": -0.39, "spread": "0.29 eV (121%)"}, "vibrations": "calculated and from the clean face and estimated", "log10_prefactor_per_second_at_250_C": 13.1, "notes_on_the_results": {"doubts": ["In DFT its products didn't keep the equation's bonds while they lay together on the surface, so only their energy apart is given."]}}, "log10_rate_of_the_fastest_reaction_per_site_per_second": {"r²SCAN+rVV10": [-0.9, 1.1, 0.9], "rev-vdW-DF2": [-1.4, -1.1, -1.1], "optB88-vdW": [-0.8, 1.2, 1.0], "HSE06-D3(BJ)": [-2.1, 0.1, 0.1], "ωB97M-V": [-1.1, 1.4, 1.4], "spread": [1.3, 2.5, 2.5]}, "other_reactions": [{"equation": "[C₂H₃O₂]* + HfCl₄ → Cl* + [C₂H₃O₂]HfCl₃, where the inhibitor's group is in square brackets", "doubts": ["Some of these results are doubtful; see the notes after them."], "r²SCAN+rVV10": {"top_eV": -0.16, "reaction_energy_with_the_by_product_in_the_gas_eV": 0.09}, "notes_on_the_results": {"doubts": ["Its saddle wasn't followed down to the reactants and the products.", "Its saddle is so flat that the precursor's and the reacting atoms' vibrations show no unstable mode, so it may be only a shoulder.", "In the learned potential its products didn't keep the equation's bonds while they lay together on the surface, so only their energy apart is given.", "Other bonds changed too, or an inhibitor was pushed up, and the energies include that."]}}]}}, "precursor_on_a_layer_with_one_molecule_missing": {"oxidised W": "It isn't given here, since this layer isn't shown to stay at any of these temperatures, by any of the methods.", "SiO₂": {"note": "These take the layer as given, though r²SCAN+rVV10 doesn't show it to stay at 150 or 250 or 350 °C.", "cell": "1.45 nm², with 121 atoms in the slab and its layer, 1×1 k-points and a cutoff of 540 eV", "whole_molecule": {"held_by": "bonding of its Hf to an inhibitor's O", "shortest_distances_Å": {"its Hf to an inhibitor's O": 2.29}, "height_of_its_Hf_above_the_undisturbed_layer's_highest_heavy_atom_Å": -0.5, "bader_charge_of_the_bound_molecule_e": -0.04, "binding_energy_eV": {"r²SCAN+rVV10": -1.27, "rev-vdW-DF2": -1.01, "optB88-vdW": -1.25, "HSE06-D3(BJ)": -1.24, "ωB97M-V": -1.35, "spread": "0.34 eV (27%)"}, "vibrations": "estimated", "desorption": {"log10_prefactor_per_second_at_250_C": 17.7, "log10_rate_constant_per_second": {"r²SCAN+rVV10": [2.7, 5.5, 7.5], "rev-vdW-DF2": [5.7, 8.0, 9.6], "optB88-vdW": [2.9, 5.7, 7.6], "HSE06-D3(BJ)": [3.0, 5.8, 7.7], "ωB97M-V": [1.7, 4.8, 6.8], "spread": [4.0, 3.2, 2.8]}}}, "fastest_reaction_by_r²SCAN+rVV10_at_250_C": {"equation": "O–H* + HfCl₄ → O–HfCl₃* + HCl", "sort": "exchange of its Cl with the face's O–H", "lengths_at_its_top_Å": {"O–H, parting": 1.53, "H–Cl, forming": 1.36, "Hf–O, forming": 2.08}, "barrier_eV": {"r²SCAN+rVV10": 0.77, "rev-vdW-DF2": 0.74, "optB88-vdW": 0.75, "HSE06-D3(BJ)": 0.79, "ωB97M-V": 0.83, "spread": "0.09 eV (12%)"}, "top_eV": {"r²SCAN+rVV10": -0.5, "rev-vdW-DF2": -0.27, "optB88-vdW": -0.5, "HSE06-D3(BJ)": -0.45, "ωB97M-V": -0.51, "spread": "0.24 eV (48%)"}, "reaction_energy_with_the_by_product_in_the_gas_eV": {"rev-vdW-DF2": -0.32, "optB88-vdW": -0.49, "HSE06-D3(BJ)": -0.51, "ωB97M-V": -0.57}, "desorption_barrier_of_the_by_product_eV": {"rev-vdW-DF2": 0.23, "optB88-vdW": 0.32}, "vibrations": "calculated and from the clean face and estimated", "log10_prefactor_per_second_at_250_C": 13.1}, "log10_rate_of_the_fastest_reaction_per_site_per_second": {"r²SCAN+rVV10": [3.8, 3.9, 3.4], "rev-vdW-DF2": [2.8, 2.1, 1.7], "optB88-vdW": [3.9, 3.9, 3.4], "HSE06-D3(BJ)": [3.7, 3.7, 3.1], "ωB97M-V": [3.2, 3.9, 3.5], "spread": [1.1, 1.8, 1.8]}, "other_reactions": [{"equation": "[C₂H₃O₂]* + HfCl₄ → Cl* + [C₂H₃O₂]HfCl₃, where the inhibitor's group is in square brackets", "r²SCAN+rVV10": {"top_eV": 0.18, "reaction_energy_with_the_by_product_in_the_gas_eV": 0.06}}]}}, "comparison": {"about": "These are calculated steps on ideal slabs, and no forecast of whether or where a film grows, even where the methods agree. A rule that we built on such steps called 22 of 50 published cases of selective deposition rightly (44%), where always saying “no selectivity” gets 25. What follows comes from the same states as the rates above. The precursor's uptake is how often an empty site gains it for at least a second. Where the bound molecule stays that long, every collision is assumed to count, less any that a calculated saddle before that state turns back. Otherwise it's the collisions times the chance of its likeliest reaction that leaves its central atom there. It has a range where a product can fall back or carry that atom off, or where the whole molecule, if it ignored its neighbours, would fill most sites but leaves within a second, as the further step that uses that state up takes a second or no time. Where r²SCAN+rVV10 has a by-product leave within that second, its calculated exit is the further step, and gives no range. By our own criterion the inhibitor stays where a lone molecule takes the layer's form within 100 s at 100 Pa, and then can't return to the gas within a second. A form that loses an H to a metal, or an acidic one to a bare metallic nitride's N or a metal's adsorbed O (whose hop to the metal is assumed), stays instead unless it's over 0.2 eV uphill in free energy, with that H adsorbed or gone as H₂ at 0.1 Pa, and always where we lack the H's energy. The layer is then taken to be complete, unless heat removes one of its molecules, or takes one over the top of a scission on a metal (other than a β hydrogen's), within a second, which may only thin it, and the precursor then has no rate. Nor has it where a form that wouldn't last crosses such a top, or loses one of two fragments other than H, sooner than it returns to the gas. Otherwise, where no form stays the surface is taken to be clean, though a few molecules may still break there, and where only another form does, whose layer wasn't calculated, the precursor has no rate. A layer is full by our own cut-off on what a further molecule gains, and a missing molecule's site is as it was before the inhibitor came. Further bonds, cross-links and reactions of a molecule's leftover ligands are left out, and only a few sorts of loss were searched. A form that has given off a by-product is assumed not to return, though on a hydroxylated oxide it might, by taking a neighbouring OH's proton.", "the_inhibitor's_fate": {"oxidised W": {"r²SCAN+rVV10": ["reacts too slowly to stay", "reacts too slowly to stay", "reacts too slowly to stay"], "rev-vdW-DF2": ["reacts too slowly to stay", "reacts too slowly to stay", "reacts too slowly to stay"], "optB88-vdW": ["reacts too slowly to stay", "reacts too slowly to stay", "reacts too slowly to stay"], "HSE06-D3(BJ)": ["reacts too slowly to stay", "reacts too slowly to stay", "reacts too slowly to stay"], "ωB97M-V": ["reacts too slowly to stay", "reacts too slowly to stay", "reacts too slowly to stay"]}, "SiO₂": {"r²SCAN+rVV10": ["is thinned by heat", "is thinned by heat", "is thinned by heat"], "rev-vdW-DF2": ["is thinned by heat", "is thinned by heat", "is thinned by heat"], "optB88-vdW": ["is thinned by heat", "is thinned by heat", "is thinned by heat"], "HSE06-D3(BJ)": ["stays", "is thinned by heat", "is thinned by heat"], "ωB97M-V": ["is thinned by heat", "is thinned by heat", "is thinned by heat"]}}, "log10_of_the_precursor's_uptake_on_oxidised W_over_that_on_SiO₂": {"without the inhibitor": {"r²SCAN+rVV10": [0.0, 0.0, 0.0], "rev-vdW-DF2": [0.1, 0.4, 0.9], "optB88-vdW": [0.0, 0.0, 0.1], "HSE06-D3(BJ)": [0.0, 0.0, 0.0], "ωB97M-V": [0.0, 0.0, 0.0], "spread": [0.1, 0.4, 0.9]}}, "at_250_C": {"the inhibitor": "By r²SCAN+rVV10, on oxidised W the inhibitor reacts too slowly to stay, and on SiO₂ it is thinned by heat. On oxidised W the inhibitor would react in about 10^3.5 s, so a longer dose or a slightly lower barrier would leave some of it. On oxidised W the inhibitor's own barrier is rough, as its top is no saddle. On SiO₂ heat removes a better-held molecule of the layer in about 10^-3 s (C₂H₃O₂* + H* → AcOH, +1.6 eV), but that uses up the acidic H, and so only thins it. What that leaves can differ from the calculated gap. On SiO₂ H₂O removes a better-held molecule of the layer in very roughly 10^-2 s (C₂H₃O₂* + H₂O → AcOH + OH*, +0.1 eV). What that leaves can differ from the calculated gap.", "without the inhibitor": "By r²SCAN+rVV10, on oxidised W the precursor is taken up by reacting (O–H* + HfCl₄ → O–HfCl₃* + HCl), at about 10^4 s⁻¹. On SiO₂ the precursor is taken up by reacting (O–H* + HfCl₄ → O–HfCl₃* + HCl), at about 10^4 s⁻¹. Its calculated uptake is within tenfold on the two by all 5 methods. It's over 1 s⁻¹ on both by all 5 methods."}}}